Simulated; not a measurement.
{"formula": "HgSe", "space_group": "P3_221", "property": "point defect", "of": {"defect": "Ag on Hg's site"}, "method": {"name": "HSE06 supercell at one k-point, with the atoms held where r²SCAN+rVV10 left them after a search in PBEsol, and corrected for its size", "program": "VASP 6.6.1, with our DFT code for the band gap and the permittivities, and pydefect 0.10.1 for the correction", "known_error": "Only two deep acceptors' levels were checked, which were 0.06 and 0.13 eV deeper than measured."}, "notes": ["Charges from +1 to −3 were calculated, in a supercell of 54 atoms whose images lie 12.3 Å apart. There, at one mean-value k-point, away from Γ, VASP relaxed 19 defect structures with PBEsol, and then, with r²SCAN+rVV10, the best at each charge that the defect held. A relaxation stops, often at its first step in the second functional, once it is predicted to gain under 4 meV more in the first or 8 meV in the second, and that gain is counted. One that runs out of steps may have up to 50 meV left. The size correction (after Kumagai and Oba) uses a static permittivity of 20 to 29 by axis.", "Where Ag has a partly filled d or f shell, its levels are less sure, since its structures and spins come from semilocal functionals, and a hybrid too can misplace such a shell.", "Each charge's spin was chosen at a k-point that splits degenerate levels, and in PBEsol unless another came close there, so a higher one may be the true one. Only the nearest neighbours are listed, so longer bonds may be left out.", "The remaining notes are on the crystal's structure and ground state.", "Without spin–orbit coupling, a narrow gap in r²SCAN+rVV10 of a compound of Sb, Te, Hg or Tl can be too wide as well as too narrow."], "values": {"host_band_gap_eV": 1.42, "stable_charges": [1, -1], "further_charges_may_be_stable": true, "transition_levels": [{"charges": "+1/-1", "above_valence_band_eV": 0.39, "below_conduction_band_eV": 1.03}]}, "structure": {"cell": {"a": 4.299, "c": 9.793}, "sites": [["Hg", "3a", 0.3041, 0, "2/3"], ["Se", "3b", 0.4857, 0, "1/6"]], "relaxed_in": "r²SCAN+rVV10", "starting_structure": "a calculated one from the Materials Project"}, "ground_state": {"method": "r²SCAN+rVV10", "program": "our DFT code", "energy_above_hull_meV_per_atom": 0, "magnetic_order": "none"}, "notes_on_the_results": {"notes": ["VASP then ran HSE06 on three of the defect's structures and on the perfect cell, with the atoms held. Those are the states that were stable in r²SCAN or might become so, with any other spin that lay lowest in PBEsol but that neither of the two could hold, and the hybrid hasn't tested any other charge. The valence-band top is the perfect cell's highest level, moved by r²SCAN's step from its k-point to the true top, and the gap of 1.4 eV is HSE06's by our DFT code. These values leave out spin–orbit coupling, which narrows the ground state's gap by 0.02 eV.", "As the Fermi level rises through the gap, the defect's charge goes from +1 to −1. (+1/−1) lies 0.39 eV above the valence-band top and 1.03 eV below the conduction-band bottom. It takes more than one electron at once, but there the charge 0 lies 0.09 eV higher, so near that a negative U isn't shown.", "Counting from the valence-band top, the study from r²SCAN+rVV10's energies, in the same gap, has (+1/−1) at 0.24 eV.", "At a charge of −1, it has 4 Se at 2.56 to 2.84 Å, where Hg had 2 Se at 2.52 Å, and lies 0.4 Å off the site. At a charge of +1, it has 5 Se at 2.56 to 3.10 Å, where Hg had 3 Se at 2.52 to 3.12 Å, and lies 0.7 Å off the site, and one Hg atom has moved 1.0 Å away from the defect's site, and two Se have formed a bond of 2.40 Å."]}, "run_times": {"this_property": ["Our DFT code, r²SCAN single point, 2 runs (6 atoms): 6 s (81 k-points) and 8 s (243 k-points) on 4 vCPUs.", "Our DFT code, r²SCAN single point with band energies, 5 runs (6 atoms): from 3 s (81 k-points, bands at 19 k-points) to 16 s (81 k-points, bands at 69 k-points) on 4 vCPUs, summing to 39 s.", "Our DFT code, HSE06 single point with band energies (6 atoms, 144 k-points, bands at 2 k-points): 47 s on 16 vCPUs (AMD EPYC).", "Our DFT code, r²SCAN DFPT Γ-point phonons, permittivity and Born charges with their ground state (6 atoms, 196 k-points, further k-points of its own for the field's response): 79 s on 4 vCPUs (AMD EPYC 9R45).", "pydefect, finite-size charge corrections, 19 runs: 2 to 3 s each on 4 vCPUs, summing to 41 s.", "Its runs, timed or not, include those on the perfect crystal, and the semilocal search for the defect's structures."]}}